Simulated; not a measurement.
{"formula": "CsCuS3", "space_group": "C2/c", "property": "spin–orbit splittings at the band edges", "method": {"name": "r²SCAN with spin–orbit coupling", "program": "dft", "known_error": "In our tests on 11 semiconductors with no atom heavier than tellurium, r²SCAN's split-off energies were typically 5% under the measured ones (in Carrier and Wei, arXiv:cond-mat/0403409), while its gaps are usually too narrow, and its spin splittings have had only one test against measurement (Sakano et al., arXiv:1205.3005)."}, "notes": ["The bands, and so the gap, were made self-consistent with spin–orbit coupling, with no atom moved.", "The crystal has an inversion, which with time reversal keeps every level twofold, so no band's spins are split.", "Coordinates of k are in the reciprocal axes of the conventional cell.", "The remaining notes are on the crystal's structure and ground state.", "r²SCAN+rVV10 puts Cu's and Ag's filled d levels too high, so such a compound's gap is typically 0.6 to 1.1 eV too narrow, and can close."], "caution": "The crystal's structure or ground state is in some doubt; see the notes after the results.", "values": {"r²SCAN_gap_without_the_coupling_eV": 1.11, "r²SCAN_gap_with_the_coupling_eV": 1.11, "valence_top_at": "near k = (0.2, 0.03, −0.31)", "conduction_bottom_at": "zone-boundary point k = (0.5, 0.5, −0.5)", "valence_spin_splitting_meV": 0, "valence_spin_splitting_coefficient_α_eV_Å": 0, "conduction_spin_splitting_meV": 0, "conduction_spin_splitting_coefficient_α_eV_Å": 0}, "structure": {"cell": {"a": 5.95, "b": 13.435, "c": 7.015, "beta": 118.85}, "sites": [["Cs", "4e", 0, 0.1564, 0.25], ["Cu", "4e", 0, 0.4942, 0.25], ["S", "4e", 0, 0.8254, 0.25], ["S", "8f", 0.1693, 0.4112, 0.0679]], "relaxed_in": "r²SCAN+rVV10", "starting_structure": "a calculated one from the Open Quantum Materials Database"}, "ground_state": {"method": "r²SCAN+rVV10", "program": "dft", "energy_above_hull_meV_per_atom": 52, "magnetic_order": "none"}, "notes_on_the_results": {"notes": ["Without the coupling, neither edge is a threefold level that lies clear of the other bands, so no split-off energy is given.", "The remaining notes are on the crystal's structure and ground state.", "The crystal's relaxation moved far from the starting structure."]}, "run_times": {"this_property": ["r²SCAN single point, 2 runs (10 atoms): 9 s (40 k-points) and 43 s (192 k-points) on 4 vCPUs (Intel Xeon).", "r²SCAN single point with band energies (10 atoms, 40 k-points, bands at 97 k-points): 13 s on 16 vCPUs (Intel Xeon).", "r²SCAN single point with band energies, 2 runs (10 atoms, 40 k-points): 17 s (bands at 15 k-points) and 31 s (bands at 61 k-points) on 4 vCPUs (Intel Xeon).", "r²SCAN+SOC single point with band energies (10 atoms, 40 k-points, with a search for the band edges over many further k-points): 15 s on 16 vCPUs (Intel Xeon).", "Together these used 14 vCPU-minutes."]}}